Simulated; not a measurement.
{"formula": "Rb3La2SmS6", "space_group": "C2/m", "property": "band gap", "method": {"name": "HSE06, without phonons or spin–orbit coupling", "program": "our DFT code", "known_error": "In our tests on six semiconductors with 4f electrons in the core, HSE06's gap was narrower than the measured one, mostly an edge of absorption, by 0.35 eV on average and by up to 0.6."}, "notes": ["HSE06's band edges were sought on its k-mesh, at points where the ground state's bands lie at or near their edges, and where its own levels pointed to a narrower gap. So a place that symmetry doesn't fix is usually taken from those bands, and is only rough.", "Real 4f levels can lie within the gap, and absorb light below it.", "Coordinates of k are in the reciprocal axes of the conventional cell.", "The remaining notes are on the crystal's structure and ground state.", "Sm is calculated as trivalent, with its 4f electrons held in the core, so their moment and levels are left out. Its PAW file is pslibrary's, regenerated with an added f projector that was set by agreement with VASP.", "Sm's empty 4f level may really lie below the conduction band, and narrow the gap."], "values": {"band_gap_eV": 3.37, "gap_type": "indirect", "valence_top_at": "Γ", "conduction_bottom_at": "zone-boundary point k = (0, 1, 0)", "least_direct_gap_eV": 3.57, "least_direct_gap_at": "near k = (0.51, 0.35, −0.49)"}, "structure": {"cell": {"a": 7.345, "b": 12.722, "c": 7.993, "beta": 107.84}, "sites": [["Rb", "2a", 0, 0, 0], ["Rb", "4g", 0, 0.3327, 0], ["La", "4h", 0, 0.1666, 0.5], ["Sm", "2d", 0, 0.5, 0.5], ["S", "4i", 0.2408, 0, 0.6999], ["S", "8j", 0.2295, 0.337, 0.6997]], "relaxed_in": "r²SCAN+rVV10", "starting_structure": "a calculated one from the Alexandria database"}, "ground_state": {"method": "r²SCAN+rVV10", "program": "our DFT code", "energy_above_hull_meV_per_atom": 2, "band_gap_eV": 2.8, "magnetic_order_without_4f_moments": "none"}, "run_times": {"this_property": ["Our DFT code, HSE06 single point with band energies (12 atoms, 3×3×3 k-mesh, bands at 7 k-points): 2.4 min on 16 vCPUs (Intel Xeon)."]}}